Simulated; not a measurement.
{"formula": "Zr2MnRu", "space_group": "Fm-3m", "property": "magnetocrystalline anisotropy and orbital moments", "method": {"name": "r²SCAN with spin–orbit coupling, by second variation with a local stand-in for r²SCAN's exchange–correlation kernel in the spins' response", "program": "dft", "known_error": "We haven't tested its orbital moments against measurements."}, "notes": ["Orbital moments are means over a site's atoms, within atomic spheres, in second variation, and positive where parallel to the atom's spin.", "The finest k-mesh has 512 points, with 52 empty bands and a smearing of 0.1 eV.", "The remaining notes are on the crystal's structure and ground state.", "r²SCAN can give a metal moments that are too large, or that the real one lacks, and can choose the wrong order."], "structure": {"cell": {"a": 6.581}, "sites": [["Zr", "8c", 0.25, 0.25, 0.25], ["Mn", "4a", 0, 0, 0], ["Ru", "4b", 0.5, 0.5, 0.5]], "relaxed_in": "r²SCAN", "starting_structure": "a calculated one from the Alexandria database"}, "values": {"anisotropy_constant_MJ_per_m3": null, "spin_magnetisation_T": 0.36, "orbital_moments_μB": {"spins along a": {"Zr": -0.014, "Mn": 0.005, "Ru": 0.018}}}, "ground_state": {"method": "r²SCAN", "program": "dft", "energy_above_hull_meV_per_atom": 127, "magnetic_order": "ferromagnetic"}, "notes_on_the_results": {"notes": ["Spin–orbit coupling is added to the collinear state by second variation. In r²SCAN the spin moments within atomic spheres are Zr −0.43, Mn 3.36, Ru 0.36 μB.", "The crystal and its order are cubic, so to second order in the coupling no direction is favoured. The fourth-order constant that is left isn't calculated. In a metal it is usually some hundredths of a MJ/m³, but can be much more where an atom has a large orbital moment."]}, "run_times": {"this_property": ["r²SCAN single point with force-theorem magnetic anisotropy (4 atoms, 8×8×8 k-mesh, spin-polarised): 29 s on 4 vCPUs (Intel Xeon)."]}}